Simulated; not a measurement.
{"formula": "La3NiSi3", "space_group": "Imm2", "property": "magnetic moments under pressure", "method": {"name": "r²SCAN, from cells of slightly less and more volume with the shape and atoms relaxed, at 0 K", "program": "dft", "known_error": "In our tests of r²SCAN on three strongly magnetic metals, the net moment's fall with pressure was within 12% of the measured one in two of them, but three times too small in YFe₂, and in 29 crystals whose d ln m/d ln V was 1 or more, another meta-GGA found no magnetic order in half, and typically differed by a factor of two in the rest."}, "caution": "The crystal's structure or ground state is in some doubt; see the notes after the results.", "structure": {"cell": {"a": 4.088, "b": 4.414, "c": 18.307}, "sites": [["La", "2a", 0, 0, 0], ["La", "2a", 0, 0, 0.3647], ["La", "2b", 0, 0.5, 0.6797], ["Ni", "2b", 0, 0.5, 0.1131], ["Si", "2a", 0, 0, 0.5499], ["Si", "2a", 0, 0, 0.8166], ["Si", "2b", 0, 0.5, 0.2373]], "relaxed_in": "r²SCAN", "starting_structure": "a calculated one from the Materials Project"}, "values": {"log_moment_slope_with_log_volume": 2.73, "hydrostatic_bulk_modulus_GPa": 70.5}, "ground_state": {"method": "r²SCAN", "program": "dft", "energy_above_hull_meV_per_atom": 27, "magnetic_order": "ferromagnetic", "kind_of_order_is_decided_in_this_method": false}, "notes_on_the_results": {"notes": ["With 2% less and more volume (steps of 0.02 in ln V), and the shape and atoms relaxed, in the same magnetic order, the pressure changes by +1.47 and −1.35 GPa, which is a bulk modulus of 70.5 GPa. Each 1% of volume changes a by 0.31%, b by 0.32% and c by 0.37%.", "The integral of the spin density's size, which is 0.11 μB per atom, changes by −5.88% when squeezed and by +5.04% when stretched, so d ln m/d ln V is 2.73. The net moment changes by −0.037 and +0.030 μB per formula unit.", "The remaining notes are on the crystal's structure and ground state.", "Learned potentials relaxed some other structures of this formula and put them higher, and DFT didn't calculate them, so one may still be lower.", "The magnetic order is undecided, since a rougher run with opposed spins, which are slight within the atomic spheres, ended near or below parallel spins and wasn't followed up. DFT often gives a metal weak moments that the real one lacks, so this one's may not be real."]}, "run_times": {"this_property": ["r²SCAN relaxation in a fixed cell, 6 runs (7 atoms, 512 k-points, spin-polarised): from 36 s (3 steps) to 2.0 min (4 steps) on 16 vCPUs, summing to 7.3 min."]}}